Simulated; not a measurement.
{"formula": "Rh2SbAs", "space_group": "P2_1/m", "property": "relaxed structure and formation energy", "method": {"name": "r²SCAN", "program": "dft", "known_error": "On compounds other than oxides and halides in our tests, it missed measured formation enthalpies by 0.06 eV per atom and volumes by 1.6% on average. Its competing phases and elements may have used any of our builds. Put on one zero, their energies agreed within 0.13 meV per atom in nine of ten, but about one magnetic run in fifty ended in another state."}, "notes": ["A learned potential took the relaxation's first steps, and DFT finished it. No distortion of lower symmetry was looked for, except any that an order of spins or orbitals brings, so the crystal may be unstable against one.", "The values with spin–orbit coupling rest on a further run, with no atom moved. All the others leave it out.", "The hull is built from a list of measured and predicted phases of these elements, in the same method. Most of those were relaxed by a learned potential and then loosely by DFT, which in a few left the potential's cell as it was.", "In our tests the cohesive energies of 22 transition metals missed by 0.4 eV per atom on average, and a compound carries its elements' errors in proportion.", "The states at the Fermi level are averaged over about 0.1 eV.", "A label such as Rh1 counts that element's sites, in the structure's order.", "The formation energy is relative to fcc Rh, rhombohedral Sb and black As (not its usual form)."], "structure": {"cell": {"a": 5.825, "b": 3.763, "c": 6.265, "beta": 90.5}, "sites": [["Rh", "2e", 0.0024, 0.25, 0.2141], ["Rh", "2e", 0.4937, 0.25, 0.3173], ["Sb", "2e", 0.2997, 0.25, 0.9077], ["As", "2e", 0.8004, 0.25, 0.5835]], "relaxed_in": "r²SCAN", "before_relaxation": {"source": "a calculated one from the Open Quantum Materials Database", "space_group": "P2_1/m", "cell": {"a": 5.897, "b": 3.738, "c": 6.315, "beta": 90.48}, "sites": [["Rh", "2e", 0.0013, 0.25, 0.2117], ["Rh", "2e", 0.491, 0.25, 0.3178], ["Sb", "2e", 0.3012, 0.25, 0.9087], ["As", "2e", 0.8022, 0.25, 0.5815]]}}, "values": {"formation_energy_eV_per_atom": -0.501, "energy_above_hull_meV_per_atom": 37, "cohesive_energy_eV_per_atom": 4.58, "band_gap_eV": 0.0, "states_at_fermi_level_per_eV_per_atom": 0.46, "unenhanced_sommerfeld_coefficient_mJ_per_K2_per_mol_of_atoms": 1.09, "density_g_per_cm3": 9.73, "volume_Å3_per_atom": 17.16, "magnetic_order": "none", "formation_energy_with_spin_orbit_eV_per_atom": -0.495, "band_gap_with_spin_orbit_eV": 0.0, "states_at_fermi_level_with_spin_orbit_per_eV_per_atom": 0.46, "dimensions_of_bonding": 3, "is_polar": false, "nearest_neighbours_Å": {"Rh–As": 2.43, "Rh–Sb": 2.6}, "neighbours": {"Rh1": "3 As (2 at 2.54 and 1 at 2.60 Å), 3 Sb (1 at 2.60 and 2 at 2.68 Å) and 4 Rh (1 at 2.93, 1 at 3.04 and 2 at 3.28 Å)", "Rh2": "3 As (1 at 2.43 and 2 at 2.62 Å), 3 Sb (2 at 2.65 and 1 at 2.79 Å) and 4 Rh (1 at 2.93, 2 at 2.96 and 1 at 3.04 Å)", "Sb": "6 Rh at 2.60 to 2.79 Å and 2 Sb at 3.21 Å", "As": "6 Rh at 2.43 to 2.62 Å [distorted AsRh₆ trigonal prism]"}, "lowest_mixture_of_other_formulas": [{"formula": "Rh2As", "space_group": "Fm-3m", "share_of_atoms": 0.375, "formation_energy_eV_per_atom": -0.525, "structure_is_from": "the Materials Project"}, {"formula": "RhSbAs", "space_group": "P2_1/c", "share_of_atoms": 0.375, "formation_energy_eV_per_atom": -0.56, "structure_is_from": "the Materials Project"}, {"formula": "RhSb", "space_group": "Pnma", "share_of_atoms": 0.25, "formation_energy_eV_per_atom": -0.524, "structure_is_from": "the Materials Project"}], "energy_above_that_mixture_meV_per_atom": 37}, "notes_on_the_results": {"notes": ["Through its 3 As, each Rh shares edges with 3 Rh, and corners with 9 Rh (Rh–As–Rh 74 to 135°). That count leaves out Sb.", "Another structure of this formula, one from Alexandria in space group P2_1/c, lies 5 meV per atom below the crystal. That structure has a formation energy of −0.506 eV per atom and 17.1 Å³ per atom, and is listed with 16 atoms in its primitive cell. On its own mesh of k-points, that structure's gap is zero in r²SCAN.", "No lower state came from starting with parallel or opposed spins."]}, "run_times": {"relaxation_and_ground_state": ["The learned potential PET-MAD, first guess at the structure, which DFT may not use (8 atoms): 9 s on 4 vCPUs (AMD EPYC).", "r²SCAN single point, 8 runs (8 atoms): from 11 s (216 k-points, light settings) to 28 s (216 k-points, spin-polarised, light settings) on 4 vCPUs (AMD EPYC), summing to 2.7 min.", "r²SCAN single point, 3 runs: from 8 s (8 atoms, 648 k-points) to 11 s (16 atoms, 108 k-points, spin-polarised, light settings) on 16 vCPUs (AMD EPYC), summing to 29 s.", "r²SCAN relaxation (8 atoms, 280 k-points, 8 steps): 14 s on 16 vCPUs (AMD EPYC).", "r²SCAN single point with band energies (8 atoms, 320 k-points, bands at 437 k-points): 13 s on 16 vCPUs (AMD EPYC).", "r²SCAN single point with density of states (8 atoms, 160 k-points, 1,280-point k-mesh for the density of states): 9 s on 16 vCPUs (AMD EPYC).", "r²SCAN+SOC single point with density of states (8 atoms, 160 k-points, 1,280-point k-mesh for the density of states): 37 s on 16 vCPUs (AMD EPYC).", "Together these used 39 vCPU-minutes."]}}